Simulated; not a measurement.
{"formula": "Zr3CoZn", "space_group": "C2/m", "property": "electric field gradients and quadrupole couplings", "method": {"name": "r²SCAN", "program": "dft", "known_error": "In our tests on 74 crystals, 83 quadrupole couplings of various elements lay typically 10% from the measured ones, and within 25% four times in five, though small ones can be far off."}, "notes": ["The gradients are for atoms at rest. Vzz is the tensor's principal value of largest size. A coupling is the size of eQVzz/h, for the isotope's tabulated quadrupole moment Q (Stone, IAEA, INDC(NDS)-0833, 2021). A site's number counts its element's sites in the structure's order.", "The remaining notes are on the crystal's structure and ground state.", "r²SCAN puts the magnetic metals Cr, Fe and Co too low in energy beside many of their compounds, so one that has been made can seem unstable, most of all where that element is among its competing phases."], "caution": "Some of these results are doubtful; see the notes after them.", "structure": {"cell": {"a": 9.187, "b": 6.009, "c": 7.662, "beta": 115.5}, "sites": [["Zr", "4i", 0.0217, 0, 0.2316], ["Zr", "4i", 0.2964, 0, 0.6818], ["Zr", "4i", 0.3071, 0, 0.1193], ["Co", "4g", 0, 0.2971, 0], ["Zn", "4h", 0, 0.2962, 0.5]], "relaxed_in": "r²SCAN", "starting_structure": "a calculated one from the Alexandria database"}, "values": {"sites": {"Zr1": {"Vzz_1e21_V_per_m2": 10.7, "asymmetry": 0.15, "isotope": "91Zr", "quadrupole_coupling_size_MHz": 45.7, "highest_NQR_line_MHz": 13.7}, "Zr2": {"Vzz_1e21_V_per_m2": -1.32, "asymmetry": 0.33, "isotope": "91Zr", "quadrupole_coupling_size_MHz": 5.62, "highest_NQR_line_MHz": 1.65}, "Zr3": {"Vzz_1e21_V_per_m2": 3.38, "asymmetry": 0.1, "isotope": "91Zr", "quadrupole_coupling_size_MHz": 14.4, "highest_NQR_line_MHz": 4.3}, "Co": {"Vzz_1e21_V_per_m2": 6.73, "asymmetry": 0.28, "Vzz_axis": "at 90° to its shortest bond (to Co)", "isotope": "59Co", "quadrupole_coupling_size_MHz": 68.3, "highest_NQR_line_MHz": 14.5}, "Zn": {"Vzz_1e21_V_per_m2": 1.83, "asymmetry": 0.51, "isotope": "67Zn", "quadrupole_coupling_size_MHz": 5.4, "highest_NQR_line_MHz": 1.55}}}, "ground_state": {"method": "r²SCAN", "program": "dft", "energy_above_hull_meV_per_atom": 114, "magnetic_order": "none"}, "notes_on_the_results": {"notes": ["By Löwdin's projections, Co's d orbitals hold 7.92 electrons, and dxy + dx²−y² − (dxz + dyz)/2 − dz² is 0.00, with z along the axis of Vzz. These counts move charge from anions to cations, so they compare only between sites with like neighbours, and to about 0.03 electron. A positive imbalance makes Vzz more positive, but uneven p orbitals, which aren't counted, often outweigh it.", "At Zr1, Zr2, Zr3 and Zn, a coarser mesh of k-points may change the gradient by up to a quarter, or by 0.04 × 10²¹ V/m² where it is small."]}, "run_times": {"this_property": ["r²SCAN single point with electric field gradients, 2 runs (10 atoms): 14 s (1,008 k-points) and 30 s (2,160 k-points) on 16 vCPUs (AMD EPYC).", "r²SCAN single point (10 atoms, 432 k-points): 21 s on 16 vCPUs (Intel Xeon).", "Together these used 17 vCPU-minutes."]}}